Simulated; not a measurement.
{"material": "Au(001) on CaTiO₃(001) (orthorhombic perovskite structure)", "family": "metal films on oxides and halides", "design": {"metal": "Au(001)", "substrate": "CaTiO3(001)"}, "interface": "Au(001) on CaTiO₃(001) (orthorhombic perovskite structure)", "metal_structure": "fcc", "model": "A clean film on a clean face, at 0 K. It is strained to a common cell with at least six of its atoms to a layer, and never to a smaller one or a multiple of that, even where the two lattices match, so it usually meets the face at many different sites. The work of adhesion is the work to part them, or twice the metal's surface energy if that is less. The contact angle follows from it by the Young–Dupré equation.", "method": "r²SCAN+rVV10 with PAW at 450 eV, in the DFT code. The learned potential PET-MAD searched for the face's reconstruction and the film's placing, and DFT relaxed the lowest that it found, with the ceramic's lower half held and the film's outer layers rigid. There is no dipole correction. Each material's crystal and surface energy, and an insulator's band edges, were calculated once beforehand, and aren't among this design's timed runs.", "check_against_measurements": {"summary": "The work of adhesion was compared with published wetting, mostly read at second hand (Harding 1970, Ogino 1973, Li 1992, Gladkikh 2015, and others). Nearly all is of liquid drops, whose works were divided by 0.78, the median ratio of the liquids' measured tensions to the calculated surface energies. On 46 pairs, changes were 0.73 J/m² off, against 0.84 for predicting none, but changes of substrate alone were no better than predicting none, and Fe, Co and Ni on silica came out about 1 J/m² too low. So the least change is supported only for a change of metal. A single contact angle, fitted to all pairs, does better, at 0.60. Pairs that reacted in the laboratory were left out, though some are allowed here, such as Ti on MgO. The angle was not scored, and the height and the barrier are unchecked. Three pairs that were found later, on Y₂O₃ and BaTiO₃, were missed by 0.4 to 0.6 J/m², and leave those figures nearly as they are. Only 16 of the listed crystals were compared, so the rest are unchecked, as are films of Sb, Bi and compounds.", "properties": {"work of adhesion": {"bar": "missed, with an error in a change of 0.73 J/m² where at most 0.45 was allowed, and 73% of signs right where 80% were needed", "least_change_taken_as_resolved": "0.8 J/m²"}}, "failed": {"a work of adhesion's change between two substrates": "an error in a change of 0.68 J/m², against a bar of 0.45 and 0.60 for predicting no change"}}, "warnings": ["A barrier below about 1 eV may be no barrier at all, since r²SCAN's Fermi level stops near its own conduction edge, which lies up to 0.8 eV below HSE06's.", "There is no Hubbard U, and no spin unless the metal is a magnet, so electrons that pass to the oxide's cations are poorly described."], "work_of_adhesion_J_per_m2": 0.79, "work_to_part_J_per_m2": 0.79, "work_to_part_before_sides_relax_J_per_m2": 0.86, "work_to_part_by_PET_MAD_J_per_m2": 0.34, "given_back_as_sides_relax_J_per_m2": {"film": 0.01, "ceramic": 0.06}, "contact_angle_degrees": 116, "metal_surface_energy_J_per_m2": 1.39, "ceramic_surface_energy_mean_of_both_faces_J_per_m2": 1.35, "first_layer_above_highest_ceramic_atom_angstrom": 2.22, "first_layer_to_nearest_ceramic_atom": {"Au–O": {"least_angstrom": 2.3, "mean_angstrom": 2.92, "film_atoms": 10, "film_atoms_near_the_least": 4, "near_means_within_angstrom": 0.35}, "Au–Ca": {"least_angstrom": 3.2, "mean_angstrom": 3.4, "film_atoms": 10, "film_atoms_near_the_least": 10, "near_means_within_angstrom": 0.35}, "Au–Ti": {"least_angstrom": 3.45, "mean_angstrom": 3.66, "film_atoms": 10, "film_atoms_near_the_least": 8, "near_means_within_angstrom": 0.35}}, "in_the_top_angstrom_of_a_cell_of_the_bare_face": "4 O, 2 Ca and 2 Ti", "area_angstrom2": 82.7, "film_principal_strains": [0.0496, -0.0628], "angle_as_laid_between_film_shortest_in_plane_bond_and_face_shortest_repeat_degrees": 0.0, "k_mesh": [5, 2, 1], "electron_barrier_with_HSE06_edges_eV": 0.91, "ceramic_HSE06_gap_on_its_mesh_eV": 3.94, "barrier_range_over_the_middle_atoms_eV": 0.54, "barrier_definition": "The bulk's HSE06 conduction edge, lined up on the electrostatic potential at the slab's middle atoms, less the slab's r²SCAN+rVV10 Fermi level. The range is the span of those atoms' line-ups. That span is between single sites of a thin, relaxed slab, and isn't the mean's error. In 173 test designs the innermost atoms alone moved the mean by at most about 0.25 eV.", "bulk_HSE06_and_r2SCAN_edges_seconds_on_16_CPUs": 83, "crystals": ["CaTiO₃ is indexed in Pnma, with a = 5.435 Å, b = 7.608 Å, c = 5.350 Å, as DFT relaxed it. It started from the Crystallography Open Database's entry 1567488, which PET-MAD relaxed first."], "structure_relaxed_by_PET_MAD": {"cell_angstrom": [[5.435, 0.0, 0.0], [0.0, 15.216, 0.0], [0.0, 0.0, 29.505]], "elements": ["O", "O", "O", "O", "O", "O", "Ca", "Ca", "Ti", "Ti", "Ti", "Ti", "Ca", "Ca", "O", "O", "O", "O", "O", "O", "O", "O", "O", "O", "O", "O", "Ca", "Ca", "Ti", "Ti", "Ti", "Ti", "Ca", "Ca", "O", "O", "O", "O", "O", "O", "O", "O", "O", "O", "O", "O", "Ca", "Ca", "Ti", "Ti", "Ti", "Ti", "Ca", "Ca", "O", "O", "O", "O", "O", "O", "O", "O", "O", "O", "O", "O", "Ca", "Ca", "Ti", "Ti", "Ti", "Ti", "Ca", "Ca", "O", "O", "O", "O", "O", "O", "Au", "Au", "Au", "Au", "Au", "Au", "Au", "Au", "Au", "Au", "Au", "Au", "Au", "Au", "Au", "Au", "Au", "Au", "Au", "Au", "Au", "Au", "Au", "Au", "Au", "Au", "Au", "Au", "Au", "Au", "Au", "Au", "Au", "Au", "Au", "Au", "Au", "Au", "Au", "Au"], "positions_angstrom": [[4.517, 3.744, 5.5], [4.517, 11.352, 5.5], [4.517, 0.058, 5.5], [4.517, 7.666, 5.5], [2.549, 5.705, 5.98], [2.549, 13.313, 5.98], [0.227, 1.901, 6.401], [0.227, 9.509, 6.401], [3.031, 15.163, 6.432], [3.031, 7.555, 6.432], [3.031, 3.855, 6.432], [3.031, 11.463, 6.432], [0.188, 5.705, 6.199], [0.188, 13.313, 6.199], [2.591, 1.901, 6.447], [2.591, 9.509, 6.447], [1.121, 3.99, 7.495], [1.121, 11.598, 7.495], [1.121, 7.42, 7.495], [1.121, 15.028, 7.495], [3.794, 4.058, 8.058], [3.794, 11.666, 8.058], [3.794, 7.352, 8.058], [3.794, 14.96, 8.058], [5.297, 1.902, 8.684], [5.297, 9.509, 8.684], [2.568, 5.705, 9.132], [2.568, 13.313, 9.132], [0.14, 0.014, 9.054], [0.14, 7.622, 9.054], [0.14, 3.789, 9.054], [0.14, 11.397, 9.054], [2.972, 1.901, 9.134], [2.972, 9.509, 9.134], [0.127, 5.705, 9.452], [0.127, 13.313, 9.452], [1.579, 3.496, 10.22], [1.579, 11.104, 10.22], [1.579, 0.308, 10.22], [1.579, 7.916, 10.22], [4.301, 3.515, 10.72], [4.301, 11.124, 10.721], [4.301, 0.287, 10.72], [4.3, 7.896, 10.72], [2.832, 5.706, 11.44], [2.829, 13.313, 11.441], [0.267, 1.894, 11.742], [0.267, 9.516, 11.743], [2.851, 0.005, 11.87], [2.848, 7.618, 11.862], [2.848, 3.79, 11.863], [2.851, 11.402, 11.872], [5.284, 5.704, 11.727], [5.295, 13.312, 11.728], [2.589, 1.902, 12.231], [2.588, 9.509, 12.231], [1.035, 4.037, 12.809], [1.044, 11.654, 12.826], [1.035, 7.372, 12.81], [1.042, 14.972, 12.825], [3.775, 4.015, 13.463], [3.781, 11.624, 13.462], [3.774, 7.399, 13.465], [3.78, 15.004, 13.463], [5.289, 1.909, 14.318], [5.289, 9.503, 14.317], [2.913, 5.706, 14.891], [2.89, 13.313, 14.865], [0.242, 15.177, 14.422], [0.228, 7.559, 14.398], [0.229, 3.851, 14.397], [0.242, 11.448, 14.423], [2.939, 1.912, 14.566], [2.939, 9.498, 14.567], [5.302, 5.706, 14.827], [5.308, 13.313, 14.869], [1.711, 3.729, 15.426], [1.714, 11.293, 15.434], [1.713, 0.118, 15.433], [1.708, 7.684, 15.43], [4.391, 13.318, 17.783], [4.362, 10.277, 17.698], [4.332, 7.298, 17.724], [4.328, 4.118, 17.722], [4.355, 16.352, 17.699], [7.107, 13.322, 17.898], [7.077, 10.298, 17.766], [7.045, 7.209, 17.735], [7.041, 4.199, 17.734], [7.07, 16.34, 17.765], [5.734, 14.866, 19.871], [5.736, 11.773, 19.869], [5.735, 8.755, 19.828], [5.727, 5.71, 19.801], [5.734, 2.667, 19.828], [3.031, 14.872, 19.865], [3.033, 11.768, 19.863], [3.009, 8.756, 19.83], [3.007, 5.711, 19.804], [3.008, 2.667, 19.831], [4.394, 13.324, 21.955], [4.394, 10.281, 21.955], [4.394, 7.238, 21.955], [4.394, 4.194, 21.955], [4.394, 16.367, 21.955], [7.112, 13.324, 21.955], [7.112, 10.281, 21.955], [7.112, 7.238, 21.955], [7.112, 4.194, 21.955], [7.112, 16.367, 21.955], [5.753, 14.845, 24.006], [5.753, 11.802, 24.006], [5.753, 8.759, 24.006], [5.753, 5.716, 24.006], [5.753, 2.673, 24.006], [3.036, 14.845, 24.006], [3.036, 11.802, 24.006], [3.036, 8.759, 24.006], [3.036, 5.716, 24.006], [3.036, 2.673, 24.006]]}, "structure_relaxed_by_DFT": {"cell_angstrom": [[5.435, 0.0, 0.0], [0.0, 15.216, 0.0], [0.0, 0.0, 29.505]], "elements": ["O", "O", "O", "O", "O", "O", "Ca", "Ca", "Ti", "Ti", "Ti", "Ti", "Ca", "Ca", "O", "O", "O", "O", "O", "O", "O", "O", "O", "O", "O", "O", "Ca", "Ca", "Ti", "Ti", "Ti", "Ti", "Ca", "Ca", "O", "O", "O", "O", "O", "O", "O", "O", "O", "O", "O", "O", "Ca", "Ca", "Ti", "Ti", "Ti", "Ti", "Ca", "Ca", "O", "O", "O", "O", "O", "O", "O", "O", "O", "O", "O", "O", "Ca", "Ca", "Ti", "Ti", "Ti", "Ti", "Ca", "Ca", "O", "O", "O", "O", "O", "O", "Au", "Au", "Au", "Au", "Au", "Au", "Au", "Au", "Au", "Au", "Au", "Au", "Au", "Au", "Au", "Au", "Au", "Au", "Au", "Au", "Au", "Au", "Au", "Au", "Au", "Au", "Au", "Au", "Au", "Au", "Au", "Au", "Au", "Au", "Au", "Au", "Au", "Au", "Au", "Au"], "positions_angstrom": [[4.517, 3.744, 5.5], [4.517, 11.352, 5.5], [4.517, 0.058, 5.5], [4.517, 7.666, 5.5], [2.549, 5.705, 5.98], [2.549, 13.313, 5.98], [0.227, 1.901, 6.401], [0.227, 9.509, 6.401], [3.031, 15.163, 6.432], [3.031, 7.555, 6.432], [3.031, 3.855, 6.432], [3.031, 11.463, 6.432], [0.188, 5.705, 6.199], [0.188, 13.313, 6.199], [2.591, 1.901, 6.447], [2.591, 9.509, 6.447], [1.121, 3.99, 7.495], [1.121, 11.598, 7.495], [1.121, 7.42, 7.495], [1.121, 15.028, 7.495], [3.794, 4.058, 8.058], [3.794, 11.666, 8.058], [3.794, 7.352, 8.058], [3.794, 14.96, 8.058], [5.297, 1.902, 8.684], [5.297, 9.509, 8.684], [2.568, 5.705, 9.132], [2.568, 13.313, 9.132], [0.14, 0.014, 9.054], [0.14, 7.622, 9.054], [0.14, 3.789, 9.054], [0.14, 11.397, 9.054], [2.972, 1.901, 9.134], [2.972, 9.509, 9.134], [0.127, 5.705, 9.452], [0.127, 13.313, 9.452], [1.579, 3.496, 10.22], [1.579, 11.104, 10.22], [1.579, 0.308, 10.22], [1.579, 7.916, 10.22], [4.3, 3.509, 10.705], [4.302, 11.122, 10.713], [4.303, 0.288, 10.713], [4.3, 7.902, 10.705], [2.825, 5.706, 11.43], [2.824, 13.313, 11.441], [0.262, 1.9, 11.758], [0.262, 9.512, 11.757], [2.847, 0.012, 11.858], [2.843, 7.617, 11.847], [2.843, 3.794, 11.847], [2.847, 11.4, 11.858], [5.27, 5.705, 11.742], [5.279, 13.314, 11.748], [2.59, 1.9, 12.218], [2.59, 9.511, 12.218], [1.039, 4.038, 12.796], [1.049, 11.658, 12.829], [1.039, 7.373, 12.794], [1.049, 14.968, 12.829], [3.791, 4.017, 13.434], [3.793, 11.62, 13.45], [3.79, 7.394, 13.434], [3.793, 15.006, 13.45], [5.311, 1.911, 14.294], [5.311, 9.5, 14.294], [2.932, 5.705, 14.848], [2.888, 13.313, 14.814], [0.249, 15.182, 14.427], [0.244, 7.559, 14.395], [0.244, 3.852, 14.397], [0.248, 11.445, 14.427], [2.963, 1.914, 14.533], [2.963, 9.497, 14.533], [5.313, 5.706, 14.807], [5.319, 13.313, 14.86], [1.759, 3.733, 15.366], [1.739, 11.276, 15.41], [1.739, 0.134, 15.41], [1.76, 7.678, 15.364], [4.375, 13.319, 17.688], [4.363, 10.277, 17.587], [4.376, 7.317, 17.588], [4.38, 4.105, 17.588], [4.365, 16.364, 17.586], [7.094, 13.32, 17.769], [7.079, 10.304, 17.608], [7.093, 7.241, 17.617], [7.097, 4.188, 17.618], [7.081, 16.338, 17.608], [5.732, 14.872, 19.717], [5.732, 11.768, 19.717], [5.741, 8.766, 19.677], [5.739, 5.713, 19.646], [5.742, 2.658, 19.677], [3.022, 14.874, 19.713], [3.021, 11.766, 19.714], [3.011, 8.766, 19.684], [3.02, 5.711, 19.64], [3.012, 2.658, 19.683], [4.377, 13.319, 21.751], [4.377, 10.276, 21.751], [4.377, 7.232, 21.751], [4.377, 4.189, 21.751], [4.377, 16.362, 21.751], [7.095, 13.319, 21.751], [7.095, 10.276, 21.751], [7.095, 7.232, 21.751], [7.095, 4.189, 21.751], [7.095, 16.362, 21.751], [5.736, 14.84, 23.801], [5.736, 11.797, 23.801], [5.736, 8.754, 23.801], [5.736, 5.711, 23.801], [5.736, 2.668, 23.801], [3.019, 14.84, 23.801], [3.019, 11.797, 23.801], [3.019, 8.754, 23.801], [3.019, 5.711, 23.801], [3.019, 2.668, 23.801]]}, "run_times": ["search of a film's placings with PET-MAD (120 atoms): 80 s on 16 vCPUs (AMD EPYC).", "r²SCAN+rVV10 relaxation of a slab, 5 runs (40 to 120 atoms): 68 to 370 s each on 16 vCPUs (AMD EPYC, Intel Xeon).", "r²SCAN+rVV10 levels of a slab (120 atoms): 126 s on 16 vCPUs (AMD EPYC)."]}